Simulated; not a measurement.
{"formula": "Ti5TaCo6", "space_group": "Immm", "property": "Bader charges", "method": {"name": "r²SCAN, with Bader's analysis of the density", "program": "our DFT code", "known_error": "In our tests on over 100 crystals, our DFT code's and VASP's mean charges of an element differed by 0.01 e in the median, and by about 0.3 e at most, in perchlorates, where our DFT code's match a calculation with all the electrons."}, "notes": ["Sites are numbered by element in the order of the structure's list, and are given only where an element's atoms differ by 0.05 e or more.", "A Bader charge is not an oxidation state: in a salt it's usually smaller, and in an alloy it also counts how the atoms share the space.", "Our own script averages the atoms' charges, and gives any maximum of the density on a bond between two like atoms of a non-metal or metalloid to those atoms.", "Electrons between the atoms, as in an electride, count as an atom's unless the density has a maximum there.", "The values leave out spin–orbit coupling.", "The remaining notes are on the crystal's structure and ground state.", "r²SCAN puts the magnetic metals Cr, Fe and Co too low in energy beside many of their compounds, so one that has been made can seem unstable, most of all where that element is among its competing phases.", "r²SCAN can give a metal moments that are too large, or that the real one lacks, and can choose the wrong order."], "structure": {"cell": {"a": 4.244, "b": 6.01, "c": 12.728}, "sites": [["Ti", "2a", 0, 0, 0], ["Ti", "4i", 0, 0, 0.3326], ["Ti", "4j", 0.5, 0, 0.1671], ["Ta", "2d", 0.5, 0, 0.5], ["Co", "4h", 0, 0.2538, 0.5], ["Co", "8l", 0, 0.2483, 0.1674]], "relaxed_in": "r²SCAN", "starting_structure": "a guess, made by putting other elements into a known structure and scaling its cell"}, "values": {"mean_charges_e": {"Ti": 1.33, "Ta": 0.77, "Co": -1.24}, "charges_of_unlike_sites_e": {"Co1": -1.19, "Co2": -1.26}, "mean_basin_volumes_Å3": {"Ti": 9.9, "Ta": 15.1, "Co": 16.3}}, "ground_state": {"method": "r²SCAN", "program": "our DFT code", "energy_above_hull_meV_per_atom": 9, "magnetic_order": "ferromagnetic"}, "run_times": {"this_property": ["Our DFT code, r²SCAN single point with Bader charges (12 atoms, 540 k-points, spin-polarised): 30 s on 16 vCPUs (AMD EPYC)."]}}